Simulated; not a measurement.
{"formula": "AgCl", "space_group": "Fm-3m", "property": "Raman spectrum", "method": {"name": "harmonic modes at Γ, from force constants and Born charges by perturbation theory in r²SCAN", "program": "Our DFT code, with our own scripts for the modes and their symmetries", "known_error": "In our tests on 40 insulators, half of 110 measured Raman lines were met within 1.4%, and nine in ten within 7%."}, "notes": ["The remaining notes are on the crystal's structure and ground state.", "r²SCAN puts Cu's and Ag's filled d levels too high, so such a compound's gap is typically 1 to 2 eV too narrow, and can close."], "caution": "The crystal's structure or ground state is in some doubt; see the notes after the results.", "structure": {"cell": {"a": 5.546}, "sites": [["Ag", "4a", 0, 0, 0], ["Cl", "4b", 0.5, 0.5, 0.5]], "relaxed_in": "r²SCAN", "starting_structure": "a measured one from the Crystallography Open Database"}, "values": {"lines_allowed_by_symmetry": 0, "strongest_line_cm-1": null, "strongest_line_percent_of_area": null, "strongest_line_efficiency_1e-9_per_cm_per_sr": 0, "total_efficiency_1e-9_per_cm_per_sr": 0, "lines": [], "optical_modes_by_where_symmetry_allows_them": {"infrared": "T1u"}, "mean_electronic_permittivity": 4.52}, "measured": ["The measured highest zone-centre phonon that isn't an LO mode is 119 cm⁻¹, at 25 K, from reflection spectra, on a bulk crystal (Strimer and co-authors).", "A measured frequency includes anharmonicity, which a harmonic one leaves out, and a mode that the measurement doesn't see can lie higher.", "Measured: electronic permittivity 4.04 (NaCl type).", "Measured: electronic permittivity 4 (NaCl type, infrared reflectivity oscillator fit).", "Measured: electronic permittivity 4.01 (NaCl type)."], "ground_state": {"method": "r²SCAN", "program": "our DFT code", "energy_above_hull_meV_per_atom": 0, "magnetic_order": "none"}, "notes_on_the_results": {"notes": ["There is no first-order Raman line. Weaker scattering by pairs of phonons isn't calculated.", "A separate calculation of its harmonic spectrum, by frozen waves, found no imaginary mode at its own wavevectors.", "The remaining notes are on the crystal's structure and ground state.", "Only estimates put some other structures of this formula higher, so one may still be lower. They rest partly on a stored DFT result in VASP's r²SCAN+rVV10, shifted by a fit to the scale of our DFT code's r²SCAN, and partly on structures that a learned potential relaxed, and DFT didn't."]}, "run_times": {"this_property": ["Our DFT code, r²SCAN DFPT Γ-point phonons, permittivity and Born charges with their ground state (2 atoms, 6×6×6 k-mesh, further k-points of its own for the field's response): 16 s on 4 vCPUs (Intel Xeon)."]}}